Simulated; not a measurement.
{"formula": "Sc6Bi2Sb3Te", "space_group": "C2/m", "property": "plasma frequency and Fermi velocity", "method": {"name": "r²SCAN+rVV10", "program": "The DFT code and BoltzTraP2 26.3.1", "known_error": "In our tests on 28 metals, its plasma frequencies missed the measured ones by 13% in the median and were mostly too high, most of all in the magnets Fe and FeSn, at 1.7 and 2.6 times the measured."}, "notes": ["BoltzTraP2 interpolated the bands from 4483 irreducible k-points. The sums over the Fermi surface are at 300 K, without spin–orbit coupling. The plasma frequency is Drude's, unscreened. All electrons are taken to have one mean free path λ, which isn't calculated. Correlations that make electrons heavier are left out."], "values": {"plasma_frequency_eV": 3.07, "rms_fermi_velocity_1e5_m_per_s": 6.12, "resistivity_times_mean_free_path_1e-16_ohm_m2": 32.5, "lowest_plasma_frequency_eV": 2.95, "highest_plasma_frequency_eV": 3.16, "resistivity_times_mean_free_path_along_best_axis_1e-16_ohm_m2": 30.5, "resistivity_times_mean_free_path_along_worst_axis_1e-16_ohm_m2": 36.1}, "structure": {"cell": {"a": 18.188, "b": 4.172, "c": 8.345, "beta": 103.26}, "sites": [["Sc", "4i", 0.1652, 0, 0.0871], ["Sc", "4i", 0.1689, 0, 0.5799], ["Sc", "4i", 0.4984, 0, 0.7566], ["Bi", "4i", 0.3337, 0, 0.1675], ["Sb", "2a", 0, 0, 0], ["Sb", "4i", 0.3339, 0, 0.6663], ["Te", "2c", 0, 0, 0.5]], "relaxed_in": "r²SCAN+rVV10", "starting_structure": "a calculated one from the Alexandria database"}, "ground_state": {"method": "r²SCAN+rVV10", "program": "dft", "energy_above_hull_meV_per_atom": 7, "magnetic_order": "none"}, "notes_on_the_results": {"notes": ["The plasma frequency is 3.16 eV along b, 3.11 at 4° from the normal to the ab plane and 2.95 at 4° from a, with a root mean square of 3.07. On their own k-mesh, these sums have 0.25 states per eV and atom at the Fermi level.", "The resistivity times λ is 30.5 × 10⁻¹⁶ Ω m² along b, 31.3 normal to the ab plane and 36.1 along a, with a harmonic mean of 32.5."]}, "run_times": {"this_property": ["r²SCAN+rVV10 single point with band energies, 11 runs (12 atoms, 160 k-points): from 14 s (bands at 80 k-points) to 80 s (bands at 1,453 k-points) on 16 vCPUs (AMD EPYC), summing to 8.2 min.", "BoltzTraP2, band interpolation and Boltzmann transport, 4 runs (12 atoms): from 4 s (7 bands, 80 irreducible k-points) to 11 s (8 bands, 1,453 irreducible k-points) on 4 vCPUs (AMD EPYC), summing to 24 s.", "BoltzTraP2, band interpolation and Boltzmann transport (12 atoms, 8 bands, 4,483 irreducible k-points): 40 s on 32 vCPUs (AMD EPYC).", "Together these used 2.6 vCPU-hours."]}}